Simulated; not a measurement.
{"formula": "Ca3Te2Se", "space_group": "P-3m1", "property": "effective masses", "method": {"name": "r²SCAN+rVV10 without spin–orbit coupling or phonons, as the bare bands' conductivity masses, averaged over each edge's carriers at 300 K", "program": "The DFT code and BoltzTraP2 26.3.1", "known_error": "In our tests against HSE06 with spin–orbit coupling, r²SCAN's mean masses were 8% off for the electrons of 12 semiconductors and 13% off for the holes of nine, which were mostly too light."}, "notes": ["A carrier's mass is the harmonic mean over directions.", "The distance to the next band is the least at one k-point, among the states within 0.1 eV of the edge.", "Spin–orbit coupling on its heavy atoms can change the masses markedly.", "Spin–orbit coupling splits a degenerate valence top, and can make the holes' density-of-states mass lighter.", "The remaining notes are on the crystal's structure and ground state.", "The gap in r²SCAN+rVV10 is typically 20 to 30% too narrow, by our tests.", "With spin–orbit coupling a gap in r²SCAN+rVV10 is usually too narrow, so it needn't be nearer the real one than the gap without."], "values": {"electron_mass_mₑ": 0.38, "electron_density_of_states_mass_mₑ": 0.98, "effective_density_of_conduction_states_at_300_K_per_cm3": 2.4e+19, "conduction_bottom_at": "M", "distance_to_the_next_conduction_band_eV": 1.43, "hole_mass_mₑ": 0.59, "hole_masses_by_direction_mₑ": {"in the ab plane": 0.49, "along c": 0.96}, "hole_density_of_states_mass_mₑ": 0.92, "effective_density_of_valence_states_at_300_K_per_cm3": 2.2e+19, "valence_top_at": "Γ", "distance_to_the_next_valence_band_eV": 0.0}, "structure": {"cell": {"a": 4.382, "c": 10.756}, "sites": [["Ca", "1a", 0, 0, 0], ["Ca", "2d", "1/3", "2/3", 0.3474], ["Te", "2d", "1/3", "2/3", 0.8266], ["Se", "1b", 0, 0, 0.5]], "relaxed_in": "r²SCAN+rVV10", "starting_structure": "a calculated one from the Open Quantum Materials Database"}, "ground_state": {"method": "r²SCAN+rVV10", "program": "dft", "energy_above_hull_meV_per_atom": 18, "magnetic_order": "none"}, "notes_on_the_results": {"notes": ["Two bands meet at the valence top, to within 5 meV."]}, "run_times": {"this_property": ["r²SCAN+rVV10 single point with band energies, 2 runs (6 atoms, 81 k-points): 10 s (bands at 50 k-points) and 12 s (bands at 101 k-points) on 4 vCPUs (AMD EPYC).", "r²SCAN+rVV10 single point with band energies, 4 runs (6 atoms, 81 k-points): from 8 s (bands at 249 k-points) to 9 s (bands at 320 k-points) on 16 vCPUs (AMD EPYC), summing to 34 s.", "BoltzTraP2, band interpolation and Boltzmann transport (6 atoms, 4 bands, 539 irreducible k-points): 32 s on 4 vCPUs (AMD EPYC).", "Together these used 13 vCPU-minutes."]}}